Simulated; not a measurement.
{"formula": "PmH2Br", "space_group": "P-3m1", "property": "relaxed structure and formation energy", "method": {"name": "r²SCAN+rVV10", "program": "our DFT code", "known_error": "On layered crystals in our tests, it missed measured formation enthalpies by 0.08 eV per atom and volumes by 1.9% on average. Its competing phases and elements may have used any of our builds. Put on one zero, their energies agreed within 0.13 meV per atom in nine of ten, but about one magnetic run in fifty ended in another state."}, "notes": ["A learned potential took the relaxation's first steps, and DFT finished it. No distortion of lower symmetry was looked for, except any that an order of spins or orbitals brings, so the crystal may be unstable against one.", "The hull is built from a list of measured and predicted phases of these elements, in the same method. Most of those were relaxed by a learned potential and then loosely by DFT, which in a few left the potential's cell as it was.", "The density takes Pm's mass number as 145.", "The formation energy leaves out zero-point energy, which matters with so much hydrogen.", "A label such as H1 counts that element's sites, in the structure's order.", "The formation energy is relative to double hcp Pm, H₂ molecules and solid Br₂.", "Pm is calculated as trivalent, with its 4f electrons held in the core, so their moment and levels are left out. Its PAW file is pslibrary's, regenerated with an added f projector that was set by agreement with VASP.", "Holding 4f in the core leaves false steps in formation energy from one lanthanide to the next. The energy above the hull mostly cancels these steps. A frozen 4f shell overstates the lanthanides' contraction. In our r²SCAN tests against measured cells, insulators' volumes were typically 2% too large with Pr or Nd and 1 to 2% too small with Dy to Tm, against 0.5% too large with Y, La or Lu.", "Promethium has no stable isotope, so this crystal is radioactive.", "The gap in r²SCAN+rVV10 is usually too narrow, but the 4f levels that are left out, above all Pr's and Tb's, can really lie inside a wide gap, and make the real one narrower still."], "structure": {"cell": {"a": 3.877, "c": 10.442}, "sites": [["Pm", "2d", "1/3", "2/3", 0.1593], ["H", "2c", 0, 0, 0.1389], ["H", "2d", "1/3", "2/3", 0.9384], ["Br", "2d", "1/3", "2/3", 0.6523]], "relaxed_in": "r²SCAN+rVV10", "before_relaxation": {"source": "a calculated one from the Alexandria database", "space_group": "P-3m1", "cell": {"a": 3.889, "c": 10.739}, "sites": [["Pm", "2d", "1/3", "2/3", 0.1552], ["H", "2c", 0, 0, 0.1354], ["H", "2d", "1/3", "2/3", 0.9395], ["Br", "2d", "1/3", "2/3", 0.6613]]}}, "values": {"formation_energy_eV_per_atom": -1.256, "energy_above_hull_meV_per_atom": 0, "band_gap_eV": 2.03, "gap_is_direct": false, "least_direct_gap_eV": 2.25, "density_g_per_cm3": 5.54, "volume_Å3_per_atom": 16.99, "magnetic_order_without_4f_moments": "none", "dimensions_of_bonding": 2, "is_polar": false, "nearest_neighbours_Å": {"Pm–H": 2.25, "Pm–Br": 2.98}, "neighbours": {"Pm": "7 H (3 at 2.25, 1 at 2.31 and 3 at 2.46 Å) and 3 Br at 2.98 Å", "H1": "3 Pm at 2.25 Å", "H2": "4 Pm (1 at 2.31 and 3 at 2.46 Å)", "Br": "3 Pm at 2.98 Å"}, "shortest_distances_of_other_pairs_Å": {"Pm–Pm": 3.88}, "lowest_mixture_of_other_formulas": [{"formula": "PmH3", "space_group": "P-3c1", "share_of_atoms": 0.5, "formation_energy_eV_per_atom": -0.701, "structure_is_by_analogy": true}, {"formula": "PmHBr2", "space_group": "P6_3/mmc", "share_of_atoms": 0.5, "formation_energy_eV_per_atom": -1.774, "structure_is_by_analogy": true}], "energy_above_that_mixture_meV_per_atom": -19}, "notes_on_the_results": {"notes": ["Through its 7 H and 3 Br, Pm shares faces with 6 Pm, and edges with 3 Pm.", "The strongest bonds, judged by their lengths, form layers, and the shortest contact between those is Br–Br at 3.89 Å.", "Another structure of this formula, one built by analogy with a form of TbH₂Br, in space group R-3m, is level with the crystal, and has nearly the same volume.", "No moments survive from a start with parallel spins.", "The band gap is indirect, from Γ to K. The least direct gap lies at Γ."]}, "run_times": {"relaxation_and_ground_state": ["The learned potential PET-OMat, first guess at the structure, which DFT may not use (8 atoms): 11 s on 4 vCPUs (Intel Xeon).", "Our DFT code, r²SCAN+rVV10 single point (8 atoms, 72 k-points, spin-polarised): 12 s on 4 vCPUs (Intel Xeon).", "Our DFT code, r²SCAN+rVV10 relaxation (8 atoms, 72 k-points, 7 steps): 12 s on 4 vCPUs (Intel Xeon).", "Our DFT code, r²SCAN+rVV10 relaxation (8 atoms, 400 k-points, 4 steps): 4 s on 16 vCPUs (AMD EPYC).", "Our DFT code, r²SCAN+rVV10 single point with band energies, 2 runs (8 atoms, 72 k-points): 8 s (bands at 21 k-points) and 11 s (bands at 55 k-points) on 4 vCPUs (Intel Xeon).", "Together these used 4.7 vCPU-minutes."]}}